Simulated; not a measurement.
{"formula": "KAgF4", "space_group": "I4/mcm", "property": "electronic permittivity and Born charges", "method": {"name": "HSE06 perturbation theory, with the ions held, on the structure from r²SCAN", "program": "dft", "known_error": "In our tests of HSE06 on 19 crystals without moments, the electronic permittivity was typically 2% from the measured one, and at worst 35% too low."}, "notes": ["The indices and the reflectance, at normal incidence, hold well below the gap and above the vibrations, and the polarisability is by Clausius and Mossotti's relation. A single permittivity is a mean over directions, and the single index and the reflectance follow from the mean electronic permittivity. The principal indices are listed lowest first, and the birefringence is their spread.", "Tensors have x along a and y in the plane of a and b, and a Born tensor is that of the atom at its site's listed position, with a row for each direction of the field.", "The structure's stability wasn't tested in HSE06.", "The remaining notes are on the crystal's structure and ground state.", "In our tests on oxides and fluorides of Cu or Ag that is beyond divalent, the gap in r²SCAN was typically 45 to 65% narrower than HSE06's, which may itself be too wide."], "values": {"electronic_permittivity": 2.3, "refractive_index": 1.52, "principal_refractive_indices": [1.496, 1.496, 1.561], "birefringence": 0.064, "reflectance_below_the_gap": 0.042, "electronic_polarisability_Å3_per_formula_unit": 7.14, "electronic_permittivity_tensor": [[2.24, 0, 0], [0, 2.24, 0], [0, 0, 2.44]], "born_charges_e": [{"site": "K", "mean": 1.31, "tensor": [[1.19, 0, 0], [0, 1.19, 0], [0, 0, 1.53]]}, {"site": "Ag", "mean": 2.18, "tensor": [[2.16, 0.56, 0], [0.56, 2.16, 0], [0, 0, 2.24]]}, {"site": "F", "mean": -0.87, "tensor": [[-0.84, -0.22, -0.41], [-0.22, -0.84, -0.41], [-0.36, -0.36, -0.94]]}]}, "structure": {"cell": {"a": 5.821, "c": 11.643}, "sites": [["K", "4a", 0, 0, 0.25], ["Ag", "4d", 0, 0.5, 0], ["F", "16l", 0.1679, 0.6679, 0.1146]], "relaxed_in": "r²SCAN", "starting_structure": "a measured one from the Crystallography Open Database"}, "ground_state": {"method": "r²SCAN", "program": "dft", "energy_above_hull_meV_per_atom": 0, "magnetic_order": "none"}, "run_times": {"this_property": ["HSE06 single point (12 atoms, 3×3×3 k-mesh): 11 s on 16 vCPUs (Intel Xeon).", "HSE06 DFPT permittivity and Born charges with their ground state (12 atoms, 3×3×3 k-mesh, further k-points of its own for the field's response): 88 s on 16 vCPUs (Intel Xeon).", "Together these used 26 vCPU-minutes."]}}